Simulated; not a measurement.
{"formula": "MgScVS4", "space_group": "Imma", "property": "altermagnetism and spin splitting", "method": {"name": "r²SCAN", "program": "dft", "known_error": "Its classing of a given order agreed with a second analysis for all 137 antiferromagnets in our tests, so it is as sure as the calculated order and structure."}, "notes": ["In the calculated order, spins are opposed in half of the V–V pairs at 3.71 Å. The real crystal's pattern can be another.", "The remaining notes are on the crystal's structure and ground state.", "r²SCAN can choose the wrong magnetic order, or give one to a crystal that really has none."], "caution": "The crystal's structure or ground state is in some doubt; see the notes after the results.", "values": {"is_altermagnet": false, "largest_spin_moment_within_a_sphere_μB": 1.74, "best_other_order_less_best_altermagnet_meV_per_magnetic_atom": -2.3}, "structure": {"cell": {"a": 7.425, "b": 7.45, "c": 10.346}, "sites": [["Mg", "4e", 0, 0.25, 0.6261], ["Sc", "4a", 0, 0, 0], ["V", "4c", 0.25, 0.25, 0.25], ["S", "8h", 0, 0.0276, 0.2478], ["S", "8i", 0.2372, 0.25, 0.0132]], "relaxed_in": "r²SCAN", "starting_structure": "a calculated one from the Alexandria database"}, "ground_state": {"method": "r²SCAN", "program": "dft", "energy_above_hull_meV_per_atom": 42, "magnetic_order": "antiferromagnetic"}, "notes_on_the_results": {"notes": ["It isn't an altermagnet, since a translation takes one spin's atoms to the other's, which makes the two spins' bands the same at every k-point. Of the orders that were searched, the best altermagnet lies 2.3 meV per V higher. That compares the best order of each sort on the structure and k-points of the search's rougher runs, and so leaves out what each gains by relaxing.", "The remaining notes are on the crystal's structure and ground state.", "In its magnetic order, a distortion strains the crystal by up to 0.9% and shifts atoms by up to 0.03 Å, which is averaged out in the structure that is given.", "Without a U, the gap in r²SCAN of a compound with moments on an open d shell can be several times too narrow."]}}